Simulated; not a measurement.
{"formula": "SrAsO3", "space_group": "Cm", "property": "spin–orbit splittings at the band edges", "method": {"name": "r²SCAN with spin–orbit coupling", "program": "dft", "known_error": "In our tests on 11 semiconductors with no atom heavier than tellurium, r²SCAN's split-off energies were typically 5% under the measured ones (in Carrier and Wei, arXiv:cond-mat/0403409), while its gaps are usually too narrow, and its spin splittings have had only one test against measurement (Sakano et al., arXiv:1205.3005)."}, "notes": ["The bands, and so the gap, were made self-consistent with spin–orbit coupling, with no atom moved.", "Coordinates of k are in the reciprocal axes of the conventional cell.", "The remaining notes are on the crystal's structure and ground state.", "The gap in r²SCAN is typically 20 to 30% too narrow, by our tests."], "values": {"r²SCAN_gap_without_the_coupling_eV": 3.58, "r²SCAN_gap_with_the_coupling_eV": 3.56, "valence_top_at": "near k = (1, 0.33, −0.5)", "conduction_bottom_at": "near k = (0.35, 0.02, 0)", "valence_spin_splitting_meV": 1, "conduction_spin_splitting_meV": 33}, "structure": {"cell": {"a": 8.341, "b": 10.577, "c": 4.368, "beta": 121.7}, "sites": [["Sr", "4b", 0, 0.2081, 0], ["As", "2a", 0.2561, 0, 0.6725], ["As", "2a", 0.6808, 0, 0.3189], ["O", "2a", 0.1246, 0, 0.2238], ["O", "2a", 0.494, 0, 0.8123], ["O", "4b", 0.2254, 0.1431, 0.8041], ["O", "4b", 0.2964, 0.3645, 0.3097]], "relaxed_in": "r²SCAN", "starting_structure": "a calculated one from the Alexandria database"}, "ground_state": {"method": "r²SCAN", "program": "dft", "energy_above_hull_meV_per_atom": 123, "magnetic_order": "none"}, "notes_on_the_results": {"notes": ["Without the coupling, neither edge is a threefold level that lies clear of the other bands, so no split-off energy is given.", "Spins at the valence edge: the band's two branches lie 1.0 meV apart. The edge lies 0.198 Å⁻¹ from the zone-boundary point k = (1, 0, −0.5), where time reversal makes them meet, and 1.7 meV higher than the band there. That is more than the splitting, so the edge has been moved by something else, and no linear coefficient describes it.", "Spins at the conduction edge: the band's two branches lie 33 meV apart, with their spins along [0 1 0]. The edge is a valley away from the k-points at which time reversal makes them meet, so it has no linear coefficient. Of such points the band comes nearest to the edge at the zone-boundary point k = (0.5, 0.5, 0), 81 meV higher, near which its branches part by 2αk, with α of 0.09 eV Å roughly along [2 1 3] and next to nothing across it."]}, "run_times": {"this_property": ["r²SCAN+SOC single point with band energies (10 atoms, 60 k-points, with a search for the band edges over many further k-points): 26 s on 16 vCPUs (Intel Xeon)."]}}